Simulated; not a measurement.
{"formula": "Y2Pd5Ga", "space_group": "I4mm", "property": "plasma frequency and Fermi velocity", "method": {"name": "r²SCAN", "program": "The DFT code and BoltzTraP2 26.3.1", "known_error": "In our tests on 28 metals, its plasma frequencies missed the measured ones by 13% in the median and were mostly too high, most of all in the magnets Fe and FeSn, at 1.7 and 2.6 times the measured."}, "notes": ["BoltzTraP2 interpolated the bands from 349 irreducible k-points. The sums over the Fermi surface are at 300 K, without spin–orbit coupling. The plasma frequency is Drude's, unscreened. All electrons are taken to have one mean free path λ, which isn't calculated. Correlations that make electrons heavier are left out."], "structure": {"cell": {"a": 5.869, "c": 8.308}, "sites": [["Y", "4b", 0, 0.5, 0], ["Pd", "2a", 0, 0, 0.0016], ["Pd", "8c", 0.2383, 0.2383, 0.2567], ["Ga", "2a", 0, 0, 0.6024]], "relaxed_in": "r²SCAN", "starting_structure": "a calculated one from the Alexandria database"}, "values": {"plasma_frequency_eV": 3.32, "rms_fermi_velocity_1e5_m_per_s": 5.17, "resistivity_times_mean_free_path_1e-16_ohm_m2": 24.6, "lowest_plasma_frequency_eV": 2.97, "highest_plasma_frequency_eV": 3.48, "resistivity_times_mean_free_path_along_best_axis_1e-16_ohm_m2": 22.4, "resistivity_times_mean_free_path_along_worst_axis_1e-16_ohm_m2": 30.6}, "ground_state": {"method": "r²SCAN", "program": "dft", "energy_above_hull_meV_per_atom": 98, "magnetic_order": "none"}, "notes_on_the_results": {"notes": ["The plasma frequency is 3.48 eV in the ab plane and 2.97 along c, with a root mean square of 3.32. On their own k-mesh, these sums have 0.28 states per eV and atom at the Fermi level.", "The resistivity times λ is 22.4 × 10⁻¹⁶ Ω m² in the ab plane and 30.6 along c, with a harmonic mean of 24.6."]}, "run_times": {"this_property": ["r²SCAN single point with band energies, 2 runs (8 atoms, 7×7×7 k-mesh): 25 s (bands at 59 k-points) and 54 s (bands at 126 k-points) on 4 vCPUs (Intel Xeon).", "r²SCAN single point with band energies, 3 runs (8 atoms, 7×7×7 k-mesh): from 13 s (bands at 320 k-points) to 28 s (bands at 349 k-points) on 16 vCPUs, summing to 60 s.", "BoltzTraP2, band interpolation and Boltzmann transport, 3 runs (8 atoms, 4 bands): from 5 s (59 irreducible k-points) to 6 s (349 irreducible k-points) on 4 vCPUs (AMD EPYC), summing to 16 s.", "Together these used 22 vCPU-minutes."]}}